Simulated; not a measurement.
{"formula": "Ba3SrTa2O9", "space_group": "P6_3/m", "property": "large polarons", "method": {"name": "r²SCAN, by Fröhlich's model and Feynman's solution of it, from the band masses, the Born charges and the vibrations at Γ", "program": "dft", "known_error": "In our tests on six simple semiconductors and halides, the electrons' coupling lay within 20% of the value that follows from measurements in five (listed by Devreese, arXiv:cond-mat/0004497) and was half of it in CuCl (whose measured phonon we took from memory), and holes, edges of d or f bands and compounds of Pb, Bi or Po weren't tested."}, "notes": ["Spin–orbit coupling is left out. Where an edge is made of the levels of Ta, other than s levels, it can change that carrier's mass severalfold, and the other values change with the mass.", "Masses are in electron masses, at the polar phonons' energy from each band edge, and α is the Fröhlich coupling. The model leaves out short-range forces, which can trap a carrier whatever its α.", "Here k is in the reciprocal vectors of the cell that is given.", "The remaining notes are on the crystal's structure and ground state.", "In a wide-gap oxide of Ti, V, Nb, Ta, Mo or W, the gap in r²SCAN is typically 0 to 15% below the measured edge of absorption, by our tests."], "structure": {"cell": {"a": 6.084, "c": 15.465}, "sites": [["Ba", "2a", 0, 0, 0.25], ["Ba", "4f", "1/3", "2/3", 0.1194], ["Sr", "2b", 0, 0, 0], ["Ta", "4f", "1/3", "2/3", 0.6544], ["O", "6h", 0.4758, 0.0452, 0.25], ["O", "12i", 0.1147, 0.3551, 0.5986]], "relaxed_in": "r²SCAN", "starting_structure": "a measured one from the Crystallography Open Database"}, "values": {"electron_frohlich_coupling": 4.87, "electron_polaron_binding_meV": 254, "electron_polaron_mass_m_e": 6.9, "hole_frohlich_coupling": null, "hole_polaron_binding_meV": null, "hole_polaron_mass_m_e": null, "mean_longitudinal_polar_phonon_meV": 48}, "ground_state": {"method": "r²SCAN", "program": "dft", "energy_above_hull_meV_per_atom": 0, "magnetic_order": "none"}, "notes_on_the_results": {"notes": ["ε∞ is 3.71 and ε₀ is 19.6, and 1/ε∞ − 1/ε₀, as a mean over directions, is 0.219. The longitudinal polar modes that screen most lie between 18 and 93 meV. One mean stands for them only roughly.", "Electrons, at Γ: the conductivity mass is 1.8, and α uses ⟨√m⟩² = 1.6. Summed over the polar modes, α is 4.87, and with a mean phonon of 48 meV the length √(ħ/2mω) is 7.0 Å. The polaron is bound by 254 meV, and its mass is 6.9. Another valley at M, 0.10 eV further from the gap, is left out.", "Holes, at a point near k = (0.18, 0.07, 0): by our interpolation, one of their bands is flat, or curves the other way, in some direction, so no mass is given, and the model isn't applied.", "Each band within 0.12 eV of an edge is calculated out to 0.4 Å⁻¹ from it, and interpolated smoothly between the calculated directions. The conductivity mass is from the carriers' mean squared speed in those bands, by Boltzmann's weights. Their kT is set to two fifths of the phonons' energy, so that a parabolic band's current would be carried at that energy.", "For the coupling and the range of masses, a band is taken as a parabola in each direction, which understates α and the polaron's mass where it flattens further out. Where it doesn't reach the phonons' energy, the parabola is fitted where it comes nearest to that, and is rough. In the coupling, a split-off band counts by its Boltzmann factor at 300 K, or is left out if it's over 0.04 eV away and flat in some direction. A polaron's mass is the conductivity mass times the factor that Feynman's whole solution gives for the ellipsoid that best fits its band."]}, "run_times": {"this_property": ["r²SCAN DFPT Γ-point phonons, permittivity and Born charges with their ground state (30 atoms, 32 k-points, further k-points of its own for the field's response): 82 s on 16 vCPUs (AMD EPYC).", "r²SCAN single point with band energies, 5 runs (30 atoms, 32 k-points): from 10 s (bands at 21 k-points) to 56 s (bands at 197 k-points) on 16 vCPUs (AMD EPYC), summing to 1.8 min.", "r²SCAN single point with band energies (30 atoms, 32 k-points, bands at 1 k-point): 16 s on 4 vCPUs (AMD EPYC).", "Together these used 52 vCPU-minutes."]}}